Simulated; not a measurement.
{"fragment": "SiCl2I", "formula": "SiCl2I", "face": "tetragonal MoSi₂(110)", "about": "Part of a network of reactions for the thermal atomic layer deposition of MoSi2 on itself. The slab was cut from the crystal at rev-vdW-DF2's lattice (a = 3.215, c = 7.867 Å), and is 6.8 Å thick, with its lowest 50% of atoms held and Mo and Si outermost. In rev-vdW-DF2 its surface energy is 8% above that of the lowest face that was tried, (112), at chemical potentials midway between those of the film's equilibria with its two neighbouring solids. In rev-vdW-DF2's tests of this slab with Cl, CO and an adatom, a finer k-mesh than the energies' moved an energy of adsorption by up to 0.005 eV (0.2%), a wider cell (where the site was the same) by 0.007 eV (0.3%), and more held layers by 0.04 eV (2.1%), where the percentages are of those energies' mean size. The film is taken to be this form of the crystal, though it may grow in another, or be amorphous.", "method": "Plane-wave PAW DFT. rev-vdW-DF2 made the structures and vibrations, from starts that learned potentials proposed, and r²SCAN+rVV10, optB88-vdW and RPBE are single points on those structures. optB88-vdW is close kin to rev-vdW-DF2, so their agreement shows little, and RPBE has no dispersion, so it binds large fragments too weakly. A star marks what is adsorbed. Each fragment is alone in its cell on a clean face, where a film that grows is crowded and rough. Energies are electronic, with no zero-point energy unless they say so. The slab is Mo28Si56, with its lowest 42 atoms held, in a cell of 1.25 nm² by 25 Å, with a dipole correction. Its k-mesh is 2×2 shifted for structures and 3×3 for energies, which are extrapolated from a Gaussian smearing of 0.2 eV. Each energy had a search for lower electronic states. rev-vdW-DF2's also tested for a magnet, and the other methods have spin only where it found one. Free molecules and solids were relaxed in rev-vdW-DF2 too, in cells and meshes of their own, and each method has one cutoff for them and the slab. Atoms count as bonded within 1.22 times the sum of their covalent radii plus 0.1 Å, and hollows of different stacking aren't told apart. Wavenumbers are with the slab held still, so by the reduced mass the stretch of a bond to one of its atoms is too low, by up to about half where that atom is much the lighter.", "search": "The learned potential PET-MAD relaxed 112 starts, which were made by docking it at random sites. It then tried 64 changes to the lowest. Another learned potential relaxed 144 more starts. DFT relaxed 5 of the proposed structures.", "known_errors": ["Against 9 binding energies of H, O and small molecules on Ru, Rh and Ir, derived from measurements, the mean absolute error was 0.33 eV (29% of the mean size) in rev-vdW-DF2, 0.49 (43%) in r²SCAN+rVV10, 0.33 (29%) in optB88-vdW and 0.29 (25%) in RPBE. In rev-vdW-DF2, all of them were too strong. RPBE's error is mostly that of NH₃ and two alkanes, which it binds too weakly or not at all. In rev-vdW-DF2, 7 differences between them of over 0.2 eV (0.61 on average) were 25% off, and 100% had the right sign. So rev-vdW-DF2 missed our pass mark (0.2 eV and 25%, with differences under 50% off and 85% right in sign). Trends between faces are barely tested. No measured case had a halogen, a precursor or a large ligand, or was on Mo or a compound.", "A random 75 early fragments were searched again, about three times as hard and from another seed. In rev-vdW-DF2 that found a state over 0.1 eV lower (3% of a mean formation energy) in 6 of them, by at most 0.8 eV. The larger ones among them had had about 50 to 65 starts on PET-MAD, where later ones have 112."], "first_starts_that_became_something_else_on_PET-MAD": {"SiCl2* + I*": 26, "SiCl* + Cl* + I*": 2, "SiClI* + Cl*": 1}, "formation_energy_eV": {"reaction": "2 HCl(g) + SiH4(g) + HI(g) → SiCl2I* + 3.5 H2(g)", "rev-vdW-DF2": -4.48, "r²SCAN+rVV10": -4.43, "optB88-vdW": -4.49, "RPBE": -2.97, "range": "1.52 eV, 37% of their mean size (0.06 eV without RPBE)", "signs": "agree"}, "in_rev-vdW-DF2": {"bonded": "Cl to 1 Mo; Si to 1 Mo and 1 Si; I to 1 Mo", "bonds_to_the_slab_Å": {"Cl1–Mo(s)": [2.62], "Si2–Mo(s)": [2.48], "Si2–Si(s)": [2.76], "I4–Mo(s)": [2.89]}, "own_bonds_Å": {"Cl1–Si2": 2.36, "Si2–Cl3": 2.09, "Si2–I4": 2.82}, "bader_charge_e": -0.58, "bader_charges_e": {"Cl1": -0.64, "Si2": 1.12, "Cl3": -0.72, "I4": -0.33}, "work_function_eV": {"clean": 4.45, "with_it": 4.9}, "d_band_centre_of_the_bonded_atoms_when_clean_eV": -0.11, "largest_move_of_a_slab_atom_Å": 0.22, "wavenumbers_cm-1": "43 54 67 83 102 112 140 159 189 204 267 505", "poses_and_their_eV_above_it_on_the_structures_mesh": [["Cl to 1 Mo; Si to 1 Mo and 1 Si; I to 1 Mo", 0.0], ["Si to 1 Mo; I to 1 Mo", 0.03], ["Si to 1 Mo and 1 Si; Cl to 1 Mo; I to 1 Mo", 0.03]], "structure_Å": "Cl1 0.00 0.00 2.39; Si2 0.10 -2.34 2.16; Cl3 -0.55 -2.77 4.10; I4 2.86 -2.18 2.69; Mo(s) 0.30 0.93 -0.05; Si(s) 1.23 -1.46 -0.20; Mo(s) -0.48 -3.37 -0.03; Mo(s) 3.71 -2.01 -0.06"}, "run_times": ["a search for a fragment's poses with the learned potential PET-MAD (88 atoms): 556 s on 16 vCPUs (Intel Xeon).", "relaxations with a learned potential, and not DFT (88 atoms): 14 s on one shared H100.", "rev-vdW-DF2 relaxation of a slab, 6 runs (84 to 88 atoms): 23 to 164 s each on 16 vCPUs (AMD EPYC, Intel Xeon).", "rev-vdW-DF2 single point on a slab, with a search for lower electronic states, 4 runs (84 to 88 atoms): 23 to 313 s each on 16 vCPUs (AMD EPYC, Intel Xeon).", "r²SCAN+rVV10 single point on a slab, with a search for lower electronic states, 2 runs (84 to 88 atoms): 89 to 133 s each on 16 vCPUs (AMD EPYC).", "optB88-vdW single point on a slab, with a search for lower electronic states, 2 runs (84 to 88 atoms): 34 to 110 s each on 16 vCPUs (AMD EPYC, Intel Xeon).", "RPBE single point on a slab, with a search for lower electronic states, 2 runs (84 to 88 atoms): 37 to 59 s each on 16 vCPUs (AMD EPYC).", "rev-vdW-DF2 force constants of an adsorbate by finite differences in the DFT code (88 atoms): 333 s on 16 vCPUs (AMD EPYC)."]}